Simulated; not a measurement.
{"series": "added Cl (5/4 for each (1×1) cell), on bare (100) faces of the class: group IV", "what_changes": "the material, and with it the slab's cell and thickness", "about": "These values are gathered from the members' own records, and the series may have further members that aren't given here. A pair of members is compared in the methods that have both. The methods disagree on it if two put it in opposite orders, each by more than any stated margin, and it's otherwise too close to tell if one is within that margin. Signs are counted likewise. A percentage is null where the mean size is within the margin. Agreement between methods doesn't show that they're right.", "quantities": [{"quantity": "the mean energy of 1/2 Cl₂(g) → Cl(surface), in eV", "methods_and_checks": ["r²SCAN+rVV10, on the lowest structures that a search on learned potentials and DFT's relaxations found. A mean or a change counts from the starting surface. RPBE, rev-vdW-DF2 and HSE06 are single points on the r²SCAN+rVV10 structures and lattice, and of those only rev-vdW-DF2 has dispersion. The cell keeps the untreated lattice, so a modified layer can be strained. Energies have no zero-point, thermal or spin–orbit terms, and none is a barrier. Against measurements, r²SCAN+rVV10 overbound atoms on metals by a mean 12% of their bonds (28% for halogens), where RPBE erred by 5%, and its shifts of levels were off by 38%. Both missed our marks. No binding energy was checked on a semiconductor."], "members": [{"member": "bare Ge(100), with buckled dimers (p(2×2)), at 7.8 per nm²", "note": "Back bonds broken in the cell: 3. Added atoms that lie beneath a neighbour: 0. Atoms other than H, N, O, S and halogens that lie over 1.2 Å from the starting places that they best match: 1 Ge (up to 4.7 Å; 1 lifted by over 1.5 Å, and at most 2.9). New bonds among the surface's own atoms: 1 Ge–Ge.", "r²SCAN+rVV10": -1.98, "RPBE": -1.5, "rev-vdW-DF2": -1.76, "HSE06": -1.77}, {"member": "bare Si(100), with buckled dimers (p(2×2)), at 8.5 per nm²", "note": "Back bonds broken in the cell: 3. Added atoms that lie beneath a neighbour: 0. Atoms other than H, N, O, S and halogens that lie over 1.2 Å from the starting places that they best match: 1 Si (up to 4.4 Å; 1 lifted by over 1.5 Å, and at most 2.7). New bonds among the surface's own atoms: 1 Si–Si.", "r²SCAN+rVV10": -2.47, "RPBE": -1.98, "rev-vdW-DF2": -2.27, "HSE06": -2.26}, {"member": "bare Si₀.₅Ge₀.₅(100), with buckled dimers (p(2×2)), at 8.2 per nm²", "note": "Back bonds broken in the cell: 13. Added atoms that lie beneath a neighbour: 0. Atoms other than H, N, O, S and halogens that lie over 1.2 Å from the starting places that they best match: 2 Ge (up to 5.2 Å) and 4 Si (up to 5.5 Å; 2 lifted by over 1.5 Å, and at most 2.7). New bonds among the surface's own atoms: 5 Ge–Ge, 2 Si–Si and 4 Ge–Si.", "r²SCAN+rVV10": -2.33, "RPBE": -1.84, "rev-vdW-DF2": -2.12, "HSE06": -2.11}, {"member": "bare diamond(100), with symmetric dimers (2×1), at 19.8 per nm²", "note": "Back bonds broken in the cell: 32. Added atoms that lie beneath a neighbour: 2. Atoms other than H, N, O, S and halogens that lie over 1.2 Å from the starting places that they best match: 30 C (up to 3.7 Å; 16 lifted by over 1.5 Å, and at most 3.5). With so many moved, another matching of the atoms could give far fewer broken and new bonds. New bonds among the surface's own atoms: 16 C–C.", "r²SCAN+rVV10": -0.79, "RPBE": -0.24, "rev-vdW-DF2": -0.67, "HSE06": -0.45}], "agreement": {"margin": 0.03, "all methods": {"on_each_member's_sign": {"agree": 4, "disagree": 0}, "on_each_pair's_order": {"agree": 6, "disagree": 0}}, "RPBE against r²SCAN+rVV10": {"on_each_member's_sign": {"agree": 4, "disagree": 0}, "on_each_pair's_order": {"agree": 6, "disagree": 0}, "mean_difference": 0.503, "mean_absolute_difference_as_percent_of_the_mean_size": 26.6, "mean_absolute_difference_in_changes_between_members_as_percent_of_their_mean_size": 3.9}, "rev-vdW-DF2 against r²SCAN+rVV10": {"on_each_member's_sign": {"agree": 4, "disagree": 0}, "on_each_pair's_order": {"agree": 6, "disagree": 0}, "mean_difference": 0.188, "mean_absolute_difference_as_percent_of_the_mean_size": 9.9, "mean_absolute_difference_in_changes_between_members_as_percent_of_their_mean_size": 5.8}, "HSE06 against r²SCAN+rVV10": {"on_each_member's_sign": {"agree": 4, "disagree": 0}, "on_each_pair's_order": {"agree": 6, "disagree": 0}, "mean_difference": 0.245, "mean_absolute_difference_as_percent_of_the_mean_size": 12.9, "mean_absolute_difference_in_changes_between_members_as_percent_of_their_mean_size": 7.4}}}, {"quantity": "the rise of the vacuum level over the slab's inside, in eV", "methods_and_checks": ["r²SCAN+rVV10, on the lowest structures that a search on learned potentials and DFT's relaxations found. A mean or a change counts from the starting surface. RPBE, rev-vdW-DF2 and HSE06 are single points on the r²SCAN+rVV10 structures and lattice, and of those only rev-vdW-DF2 has dispersion. The cell keeps the untreated lattice, so a modified layer can be strained. Energies have no zero-point, thermal or spin–orbit terms, and none is a barrier. Against measurements, r²SCAN+rVV10 overbound atoms on metals by a mean 12% of their bonds (28% for halogens), where RPBE erred by 5%, and its shifts of levels were off by 38%. Both missed our marks. No binding energy was checked on a semiconductor. A rebuilt layer's shift of levels depends on the structure that its search ended in, which all the methods share. In 76 such layers a second search moved it by a mean 22% (0.24 eV) in r²SCAN+rVV10, and by up to 2 eV, with a change of sign. It moved 78 plain overlayers' shifts by a mean 4%, and seven of those by 0.05 to 0.5 eV."], "members": [{"member": "bare Ge(100), with buckled dimers (p(2×2)), at 7.8 per nm²", "r²SCAN+rVV10": 1.38, "RPBE": 1.4, "rev-vdW-DF2": 1.41, "HSE06": 1.49}, {"member": "bare Si(100), with buckled dimers (p(2×2)), at 8.5 per nm²", "r²SCAN+rVV10": 0.61, "RPBE": 0.64, "rev-vdW-DF2": 0.66, "HSE06": 0.71}, {"member": "bare Si₀.₅Ge₀.₅(100), with buckled dimers (p(2×2)), at 8.2 per nm²", "r²SCAN+rVV10": 0.43, "RPBE": 0.51, "rev-vdW-DF2": 0.51, "HSE06": 0.54}, {"member": "bare diamond(100), with symmetric dimers (2×1), at 19.8 per nm²", "r²SCAN+rVV10": 0.25, "RPBE": 0.13, "rev-vdW-DF2": -0.01, "HSE06": 0.27}], "agreement": {"margin": 0.03, "all methods": {"on_each_member's_sign": {"agree": 3, "disagree": 0, "too_close_to_tell": 1}, "on_each_pair's_order": {"agree": 6, "disagree": 0}}, "RPBE against r²SCAN+rVV10": {"on_each_member's_sign": {"agree": 4, "disagree": 0}, "on_each_pair's_order": {"agree": 6, "disagree": 0}, "mean_difference": 0.0025, "mean_absolute_difference_as_percent_of_the_mean_size": 9.4, "mean_absolute_difference_in_changes_between_members_as_percent_of_their_mean_size": 17.1}, "rev-vdW-DF2 against r²SCAN+rVV10": {"on_each_member's_sign": {"agree": 3, "disagree": 0, "too_close_to_tell": 1}, "on_each_pair's_order": {"agree": 6, "disagree": 0}, "mean_difference": -0.025, "mean_absolute_difference_as_percent_of_the_mean_size": 15.7, "mean_absolute_difference_in_changes_between_members_as_percent_of_their_mean_size": 29.1}, "HSE06 against r²SCAN+rVV10": {"on_each_member's_sign": {"agree": 4, "disagree": 0}, "on_each_pair's_order": {"agree": 6, "disagree": 0}, "mean_difference": 0.085, "mean_absolute_difference_as_percent_of_the_mean_size": 12.7, "mean_absolute_difference_in_changes_between_members_as_percent_of_their_mean_size": 7.8}}}]}